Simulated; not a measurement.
{"formula": "MgZnF4", "space_group": "Pnc2", "property": "large polarons", "method": {"name": "r²SCAN, by Fröhlich's model and Feynman's solution of it, from the band masses, the Born charges and the vibrations at Γ", "program": "dft", "known_error": "In our tests on six simple semiconductors and halides, the electrons' coupling lay within 20% of the value that follows from measurements in five (listed by Devreese, arXiv:cond-mat/0004497) and was half of it in CuCl (whose measured phonon we took from memory), and holes, edges of d or f bands and compounds of Pb, Bi or Po weren't tested."}, "notes": ["Masses are in electron masses, at the polar phonons' energy from each band edge, and α is the Fröhlich coupling. The model leaves out short-range forces, which can trap a carrier whatever its α.", "Here k is in the reciprocal vectors of the cell that is given.", "The remaining notes are on the crystal's structure and ground state.", "The gap of a halide in r²SCAN is typically 25 to 35% too narrow, by our tests."], "caution": "Some of these results are doubtful; see the notes after them.", "structure": {"cell": {"a": 5.096, "b": 4.63, "c": 5.606}, "sites": [["Mg", "2a", 0, 0, 0], ["Zn", "2b", 0.5, 0, 0.3183], ["F", "4c", 0.1631, 0.2331, 0.2685], ["F", "4c", 0.3268, 0.7276, 0.5407]], "relaxed_in": "r²SCAN", "starting_structure": "a calculated one from the Alexandria database"}, "values": {"electron_frohlich_coupling": 3.47, "electron_polaron_binding_meV": 207, "electron_polaron_mass_m_e": 1.1, "hole_frohlich_coupling": 9.18, "hole_polaron_binding_meV": null, "hole_polaron_mass_m_e": null, "mean_longitudinal_polar_phonon_meV": 57}, "ground_state": {"method": "r²SCAN", "program": "dft", "energy_above_hull_meV_per_atom": 6, "magnetic_order": "none"}, "notes_on_the_results": {"notes": ["ε∞ is 2.19 and ε₀ is 6.62, and 1/ε∞ − 1/ε₀, as a mean over directions, is 0.306. The longitudinal polar modes that screen most lie between 29 and 72 meV.", "Electrons, at Γ: the conductivity mass is 0.52, and α uses ⟨√m⟩² = 0.52. Summed over the polar modes, α is 3.47, and with a mean phonon of 57 meV the length √(ħ/2mω) is 11.4 Å. The polaron is bound by 207 meV, and its mass is 1.1.", "Holes, at the zone-boundary point k = (0.5, 0, 0): the conductivity mass is 2.5, and α uses ⟨√m⟩² = 3.6. Summed over the polar modes, α is 9.18, and with a mean phonon of 57 meV the length √(ħ/2mω) is 4.3 Å. The polaron is bound by 669 meV, and its mass is 1000. With the band's anisotropy, the coupling is taken to add to the polaron's mass as α = 12.91 would in a round band. By direction and band, the masses run from about 1.0 to 25 or more, so one mass stands for them only roughly. The polaron's binding and mass count as no value, since so strongly coupled a carrier may well trap itself and hop, which a large polaron's model doesn't describe. At Γ the valence bands are within 0.02 eV of this edge, which a parabola with that conductivity mass wouldn't be, so the holes' values are rough."]}, "run_times": {"this_property": ["r²SCAN DFPT Γ-point phonons, permittivity and Born charges with their ground state (12 atoms, 72 k-points, further k-points of its own for the field's response): 25 s on 16 vCPUs (AMD EPYC).", "r²SCAN single point with band energies, 2 runs (12 atoms, 72 k-points, bands at 56 k-points): 11 to 13 s each on 4 vCPUs (AMD EPYC).", "Together these used 8.3 vCPU-minutes."]}}